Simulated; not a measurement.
{"molecule": "InHI", "what": "The cross section and rate for the ionisation of hydridoiodoindium by electrons, with its polarisability, in the gas", "formula": "HIIn", "about": "Each species is calculated as one molecule in vacuum, in its lowest form found. Molecules are chosen to fill series, and some have never been made.", "series": ["The ions of MHI, in the gas", "The ions of InIX, in the gas", "The ions of InHX, in the gas", "The ions of InHₙI, in the gas", "The ions of InH₂₋ₙIₙ, in the gas", "The ions of InHIₙ, in the gas"], "method": {"structure": "The lowest form found of the neutral, a doublet, from starts that the learned potential OrbMol-v2 proposed. It was relaxed in ωB97X-D3(BJ), in PySCF.", "cross_section": "The binary-encounter-Bethe (BEB) model of Kim and Rudd (Phys. Rev. A 50, 3954), a formula with no fitted constant, on the binding and kinetic energies of Hartree–Fock orbitals from PySCF 2.15.1. Those are in def2-TZVP. The level with the largest share (96%) of the orbital that ωB97X-D3(BJ)'s ion lacks is moved to ωB97M-V's vertical ionisation energy, as is any that lies above that, and the others keep Hartree–Fock's energies, which are often too deep. The rates depend strongly on those levels, so they're rougher than the peak. It's the total over all the ions that a collision gives, but leaves out excitation followed by autoionisation. Orbitals of like energies are listed together. Atoms beyond Ne have that basis uncontracted, and SBKJC core potentials, after Huo and Kim (Chem. Phys. Lett. 319, 576). Ionisation from those cores is left out.", "on_G₀W₀'s_levels": "The same sum, on ωB97X-D3(BJ)'s orbitals in that basis, with their binding energies from PySCF's G₀W₀ (density-fitted, by analytic continuation), and with no level moved. Each estimates a band of the photoelectron spectrum, without spin–orbit coupling, though beyond about 20 eV a real band often breaks up into satellites. Levels that DFT puts deeper than 40 eV only keep DFT's energies, and are marked so. A level's make-up is Löwdin's, in the free atoms' orbitals. Each spin has levels of its own, which only roughly stand for the ion's multiplets.", "dipole_and_polarisability": "ωB97M-V without its VV10 term, in PySCF, with all electrons in x2c-TZVPPall and diffuse functions. The polarisability is the electronic part alone, from the dipole in small static fields."}, "checks_against_measurements": ["On 13 measured peak cross sections of main-group molecules (etchants, CO2 and halides of Si, Ga, Ge and Sn), BEB on Hartree–Fock's levels is off by a mean of 1.54 Å² (20.6%), and it misses the limits that were set beforehand (20% in values, 50% in their differences, and 85% of those with the right sign). Its mean signed error is -9.8%, and its largest is 3.71 Å². Its differences between related molecules are 38% off, and 10 of the 11 that are clearly not zero have the right sign. On those 13, BEB on G₀W₀'s levels is off by 22.7%, and misses the limits too. On 7 more (alcohols, oxides of nitrogen and C2H2), which are too few to judge, the two are off by 12.5% and 20.6%, or 16.1% and 19.5% with a rough value for SiMe4.", "The rates, and the cross sections away from the peak, aren't checked.", "On 240 measured photoelectron bands up to 20 eV, of 50 small closed-shell molecules with no metal (matched in order), G₀W₀ is off by a mean of 0.24 eV (1.6%) and at most 1.0 eV, which passes the limit of 3% that was set beforehand. On 58 measured first bands of closed shells, many with heavy atoms, G₀W₀ is off by a mean of 0.15 eV (1.3%) and at most 0.5 eV, which passes the limit of 3% that was set beforehand. Radicals' aren't checked.", "On 16 measured polarisabilities (of hydrides, halides, three metallocenes and OsO4), ωB97M-V is off by a mean of 0.31 Å³ (3.6%), which passes the limit of 6% that was set beforehand, as do its trends. It had no case like this one, so this counts as unchecked."], "vertical_ionisation_energy_eV": {"ωB97M-V": 7.94, "PBE0-D3(BJ)": 7.92, "r²SCAN-D4": 7.98, "B2GP-PLYP-D3(BJ)": 7.89, "CCSD(T)": 7.84}, "Hartree–Fock_orbitals_[binding_eV,kinetic_eV,electrons]": [[8.3, 16.8, 1, "moved to the ionisation energy"], [10.0, 13.0, 3], [10.1, 13.4, 1], [10.6, 16.1, 1], [11.6, 16.1, 1], [13.7, 15.5, 1], [15.0, 15.9, 1], [23.7, 13.8, 2], [28.8, 121.8, 10], [98.2, 89.6, 6], [145.5, 59.7, 2]], "BEB_cross_section_Å²": {"8 eV": 0.00998, "10 eV": 0.356, "12 eV": 1.58, "15 eV": 3.51, "20 eV": 6.0, "30 eV": 8.53, "50 eV": 10.1, "70 eV": 9.99, "100 eV": 9.25, "200 eV": 7.0, "500 eV": 4.06, "1000 eV": 2.47}, "its_peak": {"eV": 57, "Å²": 10.1}, "BEB_rate_coefficient_for_Maxwellian_electrons_m³_per_s": {"kT = 2 eV": {"value": 7.5e-16, "with_the_methods'_highest_and_lowest_ionisation_energies": [7.4e-16, 7.8e-16]}, "kT = 3 eV": {"value": 4.7e-15, "with_the_methods'_highest_and_lowest_ionisation_energies": [4.7e-15, 4.8e-15]}, "kT = 5 eV": {"value": 2.4e-14, "with_the_methods'_highest_and_lowest_ionisation_energies": [2.3e-14, 2.4e-14]}, "kT = 10 eV": {"value": 9.5e-14, "with_the_methods'_highest_and_lowest_ionisation_energies": [9.5e-14, 9.6e-14]}}, "on_G₀W₀'s_levels": {"G₀W₀_levels_[binding_eV,kinetic_eV,electrons,make-up]": [[8.1, 18.2, 1, "31% In 5p, 26% In 5s"], [9.7, 13.3, 3, "94% I 5p"], [9.8, 13.8, 1, "90% I 5p"], [10.4, 16.7, 1, "56% I 5p, 22% H 1s"], [11.1, 16.9, 1, "53% I 5p, 26% H 1s"], [13.4, 16.6, 1, "48% In 5s, 24% H 1s"], [14.1, 16.9, 1, "51% In 5s, 27% H 1s"], [20.6, 18.0, 2, "82% I 5s"], [25.2, 119.5, 10, "98% In 4d"], [85.9, 89.9, 6, "100% In 4p", "DFT's"], [129.0, 60.5, 2, "100% In 4s", "DFT's"]], "BEB_cross_section_Å²": {"10 eV": 0.414, "12 eV": 1.79, "15 eV": 3.82, "20 eV": 6.37, "30 eV": 9.16, "50 eV": 10.8, "70 eV": 10.7, "100 eV": 9.93, "200 eV": 7.54, "500 eV": 4.38, "1000 eV": 2.66}, "its_peak": {"eV": 56, "Å²": 10.9}, "BEB_rate_coefficient_for_Maxwellian_electrons_m³_per_s": {"kT = 2 eV": 8.1e-16, "kT = 3 eV": 5.1e-15, "kT = 5 eV": 2.5e-14, "kT = 10 eV": 1e-13}, "agreement": "Its first level, at 8.06 eV, is 1% above ωB97M-V's vertical ionisation energy without its spin–orbit shift. Its peak is 7% above that on Hartree–Fock's levels, and its rate at kT = 3 eV is 8% above theirs."}, "in_ωB97M-V": {"dipole_moment_D": 2.23, "mean_polarisability_Å³": 12.3}, "atoms_in_ωB97X-D3(BJ)_Å": "In 0.000 0.000 0.000; H -1.643 -0.447 0.439; I 1.316 -1.649 -1.603", "run_times": ["ωB97X-D3(BJ) relaxations of a neutral species, with its vibrations, and its single points in four functionals and with spin–orbit coupling, and its ions at that structure, its Hartree–Fock orbitals and its dipole in small fields, in PySCF (3 atoms): 233 s on 4 vCPUs (AMD EPYC).", "ωB97X-D3(BJ) single points of a neutral and its cation, with the neutral's Hartree–Fock orbitals and G0W0 levels, in PySCF (3 atoms): 17 s on 4 vCPUs (AMD EPYC)."]}